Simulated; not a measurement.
{"formula": "Ni3GeB", "space_group": "P6_3/mmc", "property": "relaxed structure and formation energy", "method": {"name": "r²SCAN", "program": "dft", "known_error": "On alloys and other crystals with few anions or none in our tests, it missed measured formation enthalpies by 0.05 eV per atom and volumes by 1.5% on average. Its competing phases and elements may have used any of our builds. Put on one zero, their energies agreed within 0.13 meV per atom in nine of ten, but about one magnetic run in fifty ended in another state."}, "notes": ["A learned potential took the relaxation's first steps, and DFT finished it. No distortion of lower symmetry was looked for, except any that an order of spins or orbitals brings, so the crystal may be unstable against one.", "The hull is built from a list of measured and predicted phases of these elements, in the same method. Most of those were relaxed by a learned potential and then loosely by DFT, which in a few left the potential's cell as it was.", "In our tests the cohesive energies of 22 transition metals missed by 0.4 eV per atom on average, and a compound carries its elements' errors in proportion.", "The states at the Fermi level are averaged over about 0.1 eV.", "The formation energy is relative to ferromagnetic fcc Ni, diamond Ge and α-rhombohedral B.", "Our list of phases has no other structure of this formula, so none was compared."], "values": {"formation_energy_eV_per_atom": -0.2, "energy_above_hull_meV_per_atom": 97, "cohesive_energy_eV_per_atom": 5.01, "band_gap_eV": 0.0, "states_at_fermi_level_per_eV_per_atom": 0.37, "unenhanced_sommerfeld_coefficient_mJ_per_K2_per_mol_of_atoms": 0.87, "density_g_per_cm3": 8.26, "volume_Å3_per_atom": 10.44, "magnetic_order": "none", "dimensions_of_bonding": 3, "is_polar": false, "nearest_neighbours_Å": {"B–B": 1.93, "Ni–B": 2.0, "Ni–Ge": 2.43}, "neighbours": {"Ni": "2 B at 2.00 Å (58° apart), 4 Ge (2 at 2.43 and 2 at 2.80 Å) and 6 Ni (2 at 2.55 and 4 at 2.61 Å)", "Ge": "12 Ni (6 at 2.43 and 6 at 2.80 Å) [anticuboctahedron]", "B": "2 B at 1.93 Å and 6 Ni at 2.00 Å"}, "shortest_distances_of_other_pairs_Å": {"Ge–Ge": 3.76}, "lowest_mixture_of_other_formulas": [{"formula": "Ni8Ge2B3", "space_group": "Pmmn", "share_of_atoms": 0.867, "formation_energy_eV_per_atom": -0.302, "structure_is_from": "the Materials Project"}, {"formula": "NiGe", "space_group": "Pnma", "share_of_atoms": 0.133, "formation_energy_eV_per_atom": -0.263, "structure_is_from": "the Materials Project"}], "energy_above_that_mixture_meV_per_atom": 97}, "structure": {"cell": {"a": 5.589, "c": 3.858}, "sites": [["Ni", "6h", 0.8187, 0.6374, 0.25], ["Ge", "2c", "1/3", "2/3", 0.25], ["B", "2a", 0, 0, 0]], "relaxed_in": "r²SCAN", "before_relaxation": {"source": "a calculated one from the Alexandria database", "space_group": "P6_3/mmc", "cell": {"a": 5.648, "c": 3.897}, "sites": [["Ni", "6h", 0.8185, 0.637, 0.25], ["Ge", "2c", "1/3", "2/3", 0.25], ["B", "2a", 0, 0, 0]]}}, "notes_on_the_results": {"notes": ["No lower state came from starting with parallel spins."]}, "run_times": {"relaxation_and_ground_state": ["The learned potential PET-OMat, first guess at the structure, which DFT may not use (10 atoms): 8 s on 4 vCPUs (Intel Xeon).", "r²SCAN single point, 5 runs (10 atoms): from 7 s (441 k-points, light settings) to 19 s (1,053 k-points) on 4 vCPUs (Intel Xeon), summing to 70 s.", "r²SCAN relaxation (10 atoms, 490 k-points, 5 steps): 22 s on 4 vCPUs (Intel Xeon).", "r²SCAN relaxation (10 atoms, 1,053 k-points, 5 steps): 7 s on 16 vCPUs (Intel Xeon).", "r²SCAN single point with band energies (10 atoms, 490 k-points, bands at 185 k-points): 23 s on 4 vCPUs (Intel Xeon).", "Together these used 10 vCPU-minutes."]}}